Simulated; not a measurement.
{"material": "amorphous Sn₁₅Se₈₅", "nominal_atomic_percent": {"Se": 85.0, "Sn": 15.0}, "how_its_cells_were_made": "A learned potential (a NEP) cooled 6 melts of about 100 atoms (starting temperature 1200 K) at 0.7 K/ps, under 0.3 GPa, and another, PET-MAD, annealed them. VASP, in r²SCAN+rVV10 without spin, then relaxed each glass's atoms and volume at 0 K. The melts were cooled under a load, which was chosen to bring six trial glasses near their measured densities. So fast a quench leaves more disorder than a real glass has, and the composition may really crystallise or unmix.", "cell": "Number 1 of 6. One cell's values scatter about the glass's.", "atoms_in_the_cell": {"Se": 85, "Sn": 15}, "structure": {"method": "A learned potential's quench, last relaxed in r²SCAN+rVV10 by our DFT code.", "cubic_cell_side_angstrom": 14.612, "positions_angstrom": {"Se": [[14.4, 6.99, 11.35], [12.86, 2.28, 0.58], [12.48, 4.83, 3.92], [8.27, 8.49, 3.51], [6.67, 4.57, 4.59], [14.59, 2.83, 12.49], [6.51, 11.21, 5.93], [6.12, 3.3, 14.39], [9.69, 10.37, 3.59], [12.47, 8.04, 1.98], [7.22, 14.29, 7.46], [9.12, 10.68, 12.34], [14.13, 3.84, 8.6], [7.27, 4.46, 9.67], [3.15, 4.55, 10.58], [13.0, 2.71, 5.02], [14.29, 13.36, 7.56], [4.45, 1.03, 2.4], [3.0, 8.24, 10.65], [6.62, 11.61, 2.03], [8.29, 1.34, 3.54], [6.28, 7.66, 0.05], [14.35, 6.78, 7.12], [4.83, 8.21, 3.13], [13.14, 10.15, 13.08], [5.85, 2.2, 12.33], [3.84, 11.48, 8.38], [8.12, 10.94, 9.08], [13.64, 10.65, 5.13], [3.12, 6.45, 9.17], [10.83, 1.55, 7.98], [3.16, 12.44, 4.11], [0.1, 14.09, 4.17], [8.44, 13.62, 4.09], [11.19, 4.49, 11.28], [4.93, 10.94, 13.5], [6.04, 7.67, 7.53], [9.32, 10.11, 14.61], [5.86, 12.34, 11.86], [12.03, 12.05, 2.32], [0.64, 13.51, 13.2], [10.98, 7.38, 6.02], [0.8, 0.42, 8.7], [0.77, 7.19, 3.56], [8.99, 4.77, 3.98], [2.01, 14.0, 0.32], [3.04, 1.51, 14.11], [1.5, 3.81, 5.18], [8.9, 5.05, 1.7], [2.08, 1.72, 12.06], [4.25, 0.63, 9.64], [4.49, 6.46, 13.77], [7.83, 13.26, 9.45], [9.35, 0.26, 13.17], [2.13, 9.13, 14.57], [1.25, 10.59, 1.58], [12.53, 9.8, 9.31], [3.58, 5.18, 0.95], [7.76, 2.57, 11.0], [11.06, 13.72, 14.32], [7.49, 13.99, 14.29], [13.08, 14.53, 5.87], [2.96, 0.66, 7.68], [11.94, 13.16, 10.29], [3.56, 4.9, 5.52], [8.09, 6.94, 13.25], [10.72, 5.97, 9.53], [4.46, 14.37, 4.39], [4.79, 12.37, 0.74], [13.01, 0.51, 11.22], [13.39, 14.01, 2.28], [2.88, 9.18, 6.38], [5.25, 8.65, 11.2], [1.53, 3.14, 2.91], [9.88, 9.1, 7.21], [6.78, 2.79, 6.18], [5.73, 3.69, 8.09], [10.96, 3.12, 6.29], [1.65, 11.95, 11.73], [10.93, 1.87, 1.94], [9.81, 7.78, 14.57], [9.35, 2.91, 0.58], [0.21, 10.35, 9.09], [14.28, 5.83, 0.03], [9.26, 13.95, 6.21]], "Sn": [[12.27, 2.59, 9.86], [3.74, 12.87, 10.53], [13.36, 10.27, 1.01], [11.36, 11.94, 12.49], [5.74, 9.84, 8.97], [12.96, 7.24, 9.25], [0.6, 4.66, 10.77], [6.88, 1.27, 1.33], [1.69, 6.9, 1.19], [3.03, 7.29, 4.69], [13.95, 4.17, 1.93], [0.36, 9.22, 6.78], [5.09, 10.7, 3.86], [11.83, 9.05, 4.26], [7.63, 8.92, 5.96]]}}, "density": {"method": "The volume that VASP's r²SCAN+rVV10 gave after the learned potential's quench.", "known_error": "It was about 4% under the measured density in 32 chalcogenide glasses and films.", "g_per_cm3": 4.52}, "thermal_conductivity": {"method": "Calculated by the harmonic theory of Allen and Feldman, in r²SCAN+rVV10 without spin, by our plane-wave PAW DFT code. That relaxed the cell's atoms again at its volume, to 0.003 eV/Å, and found its force constants by perturbation theory, at 300 eV and Γ. They were interpolated to 4×4×4 wavevectors, with the long-ranged forces of the Born charges. A mode's diffusivity sums its couplings to the others by the heat flux, and we gave that sum's delta function a Gaussian's standard deviation of 0.33 meV, which is four spacings of the lower half of the modes. The modes have Bose–Einstein statistics, and the structure is frozen at every temperature. Anharmonicity, the long free paths of sound waves, any electrons' heat and a film's interfaces are left out.", "known_error": "It usually reads low, and it failed its check on changes. For about 35 chalcogenide glasses and films at room temperature, it gave a median of about 0.75 of the measured value, and 0.6 to 1.15 for eight in ten. Most bulk selenides read about 0.7, as did Ge₂Sb₂Te₅, the best-measured film, while one laboratory's films and two Te-rich glasses mostly read high. It followed the changes among bulk Ge–Ga–Se glasses, but among like tellurides it did worse than assuming none. Other temperatures are unchecked, and many such glasses soften or crystallise below 600 K.", "cautions": ["Some of these results are doubtful; see the notes after them."], "at_300_k_w_per_m_k": 0.137, "along_x_y_and_z_at_300_k_w_per_m_k": [0.142, 0.129, 0.14], "by_temperature_w_per_m_k": {"100 K": 0.127, "150 K": 0.133, "200 K": 0.135, "250 K": 0.137, "300 K": 0.137, "400 K": 0.138, "500 K": 0.138, "600 K": 0.139}, "notes_on_the_results": {"cautions": ["In this cell, some interpolated modes away from Γ are imaginary, and are left out."]}}, "dielectric_response": {"method": "Perturbation theory in r²SCAN+rVV10 by our DFT code, on one shifted k-point, with the ions' part from the harmonic modes at Γ. One soft mode can dominate that part in a cell.", "known_error": "These weren't checked against measurements, and defect levels in a quenched cell's gap can inflate them. In 99 chalcogenide cells the electronic constant was a median 6% above that of a method in VASP, and the static one 9%.", "electronic_dielectric_constant": 7.57, "static_dielectric_constant": 10.5, "mean_born_charges_e": {"Se": -0.51, "Sn": 2.89}}, "run_times": ["r²SCAN+rVV10 relaxation, perturbation theory with a field and Allen–Feldman sums in our DFT code (100 atoms): 1,124 s on 16 vCPUs (AMD EPYC)."]}